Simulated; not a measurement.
{"formula": "KVO2(SO4)", "space_group": "P2_12_12_1", "property": "Raman spectrum", "method": {"name": "harmonic modes at Γ, from force constants, Born charges and Raman tensors by perturbation theory in r²SCAN, with Placzek's formula for a powder's areas at 532 nm and 300 K, off resonance", "program": "The DFT code, with our own scripts for the modes, their symmetries and their areas", "known_error": "In our tests on 40 insulators, half of 110 measured Raman lines were met within 1.4%, and nine in ten within 7%; the line of largest area was the one that is measured strongest in 8 of 10 crystals (whose spectra we took from memory), and no efficiency was set against a measured one."}, "notes": ["Strongest means of largest area. Widths aren't calculated, and a narrow line may stand taller.", "Only a few kinds of bond are examined in naming a mode's motion, so it may also stretch others.", "Polar modes are given at their transverse frequencies, with only the Raman area that is scattered within about 15 cm⁻¹ of those. Their longitudinal and oblique waves scatter at other frequencies, and are left out of the lines, the total and the shares.", "Stability away from Γ wasn't calculated.", "The remaining notes are on the crystal's structure and ground state.", "In our tests on thirteen oxides of pentavalent V, the gap in r²SCAN was from 13% narrower than the measured one to 30% wider, and more often wider."], "caution": "Some of these results are doubtful; see the notes after them.", "values": {"lines_allowed_by_symmetry": 105, "strongest_line_cm-1": 158, "strongest_line_percent_of_area": 25, "strongest_line_efficiency_1e-9_per_cm_per_sr": 860, "total_efficiency_1e-9_per_cm_per_sr": 3500, "lines": [{"frequency_cm-1": 38, "symmetry": "A", "area_percent_of_strongest": null, "kinetic_energy_and_motion": "O 65%, V 30%"}, {"frequency_cm-1": 59, "symmetry": "B2", "area_percent_of_strongest": "<1", "kinetic_energy_and_motion": "O 45%, K 28%, V 17%"}, {"frequency_cm-1": 61, "symmetry": "A", "area_percent_of_strongest": 9, "kinetic_energy_and_motion": "O 45%, K 32%, S 19%"}, {"frequency_cm-1": 70, "symmetry": "B1", "area_percent_of_strongest": "<1", "kinetic_energy_and_motion": "O 41%, K 35%, S 18%"}, {"frequency_cm-1": 74, "symmetry": "B3", "area_percent_of_strongest": 1, "kinetic_energy_and_motion": "O 56%, V 20%, K 16%"}, {"frequency_cm-1": 77, "symmetry": "B1", "area_percent_of_strongest": "<1", "kinetic_energy_and_motion": "O 36%, V 35%, K 24%"}, {"frequency_cm-1": 88, "symmetry": "B2", "area_percent_of_strongest": "<1", "kinetic_energy_and_motion": "O 54%, V 22%, K 19%"}, {"frequency_cm-1": 94, "symmetry": "A", "area_percent_of_strongest": "<1", "kinetic_energy_and_motion": "K 55%, O 28%"}, {"frequency_cm-1": 95, "symmetry": "B3", "area_percent_of_strongest": "<1", "kinetic_energy_and_motion": "K 73%, O 18%"}, {"frequency_cm-1": 95, "symmetry": "A", "area_percent_of_strongest": "<1", "kinetic_energy_and_motion": "K 87%"}, {"frequency_cm-1": 100, "symmetry": "A", "area_percent_of_strongest": 3, "kinetic_energy_and_motion": "O 66%, K 25%"}, {"frequency_cm-1": 102, "symmetry": "B2", "area_percent_of_strongest": "<1", "kinetic_energy_and_motion": "K 93%"}, {"frequency_cm-1": 106, "symmetry": "B2", "area_percent_of_strongest": "<1", "kinetic_energy_and_motion": "O 49%, K 26%, S 24%"}, {"frequency_cm-1": 106, "symmetry": "B1", "area_percent_of_strongest": "<1", "kinetic_energy_and_motion": "K 59%, O 31%"}, {"frequency_cm-1": 108, "symmetry": "B3", "area_percent_of_strongest": "<1", "kinetic_energy_and_motion": "K 67%, O 25%"}, {"frequency_cm-1": 108, "symmetry": "A", "area_percent_of_strongest": 2, "kinetic_energy_and_motion": "O 46%, K 30%"}, {"frequency_cm-1": 109, "symmetry": "B1", "area_percent_of_strongest": "<1", "kinetic_energy_and_motion": "K 67%, O 26%"}, {"frequency_cm-1": 117, "symmetry": "A", "area_percent_of_strongest": 6, "kinetic_energy_and_motion": "O 66%, S 19%"}, {"frequency_cm-1": 118, "symmetry": "B1", "area_percent_of_strongest": "<1", "kinetic_energy_and_motion": "K 52%, O 35%"}, {"frequency_cm-1": 120, "symmetry": "B2", "area_percent_of_strongest": "<1", "kinetic_energy_and_motion": "K 52%, O 35%"}, {"frequency_cm-1": 121, "symmetry": "B3", "area_percent_of_strongest": "<1", "kinetic_energy_and_motion": "O 54%, K 21%"}, {"frequency_cm-1": 122, "symmetry": "B3", "area_percent_of_strongest": "<1", "kinetic_energy_and_motion": "K 83%"}, {"frequency_cm-1": 129, "symmetry": "B2", "area_percent_of_strongest": "<1", "kinetic_energy_and_motion": "O 47%, K 39%"}, {"frequency_cm-1": 136, "symmetry": "B3", "area_percent_of_strongest": 1, "kinetic_energy_and_motion": "O 71%, V 21%"}, {"frequency_cm-1": 136, "symmetry": "B1", "area_percent_of_strongest": "<1", "kinetic_energy_and_motion": "O 55%, K 32%"}, {"frequency_cm-1": 137, "symmetry": "A", "area_percent_of_strongest": 3, "kinetic_energy_and_motion": "K 59%, O 31%"}, {"frequency_cm-1": 142, "symmetry": "B2", "area_percent_of_strongest": "<1", "kinetic_energy_and_motion": "O 73%, K 24%"}, {"frequency_cm-1": 158, "symmetry": "A", "area_percent_of_strongest": 100, "kinetic_energy_and_motion": "O 69%, V 28%"}, {"frequency_cm-1": 162, "symmetry": "B1", "area_percent_of_strongest": "<1", "kinetic_energy_and_motion": "O 80%"}, {"frequency_cm-1": 164, "symmetry": "B3", "area_percent_of_strongest": "<1", "kinetic_energy_and_motion": "O 65%, S 17%, K 16%"}, {"frequency_cm-1": 171, "symmetry": "B1", "area_percent_of_strongest": 1, "kinetic_energy_and_motion": "O 85%"}, {"frequency_cm-1": 176, "symmetry": "B2", "area_percent_of_strongest": "<1", "kinetic_energy_and_motion": "O 88%"}, {"frequency_cm-1": 178, "symmetry": "B3", "area_percent_of_strongest": "<1", "kinetic_energy_and_motion": "O 93%"}, {"frequency_cm-1": 189, "symmetry": "A", "area_percent_of_strongest": 3, "kinetic_energy_and_motion": "O 87%"}, {"frequency_cm-1": 192, "symmetry": "B3", "area_percent_of_strongest": "<1", "kinetic_energy_and_motion": "O 54%, V 33%"}, {"frequency_cm-1": 211, "symmetry": "A", "area_percent_of_strongest": 64, "kinetic_energy_and_motion": "O 66%, V 31%"}, {"frequency_cm-1": 216, "symmetry": "B3", "area_percent_of_strongest": 1, "kinetic_energy_and_motion": "O 78%"}, {"frequency_cm-1": 224, "symmetry": "B2", "area_percent_of_strongest": 1, "kinetic_energy_and_motion": "O 88%"}, {"frequency_cm-1": 236, "symmetry": "B1", "area_percent_of_strongest": 2, "kinetic_energy_and_motion": "O 91%"}, {"frequency_cm-1": 250, "symmetry": "B2", "area_percent_of_strongest": "<1", "kinetic_energy_and_motion": "O 74%, V 23%"}, {"frequency_cm-1": 259, "symmetry": "B2", "area_percent_of_strongest": "<1", "kinetic_energy_and_motion": "O 86%"}, {"frequency_cm-1": 263, "symmetry": "A", "area_percent_of_strongest": "<1", "kinetic_energy_and_motion": "O 88%"}, {"frequency_cm-1": 264, "symmetry": "B1", "area_percent_of_strongest": "<1", "kinetic_energy_and_motion": "O 83%"}, {"frequency_cm-1": 270, "symmetry": "B3", "area_percent_of_strongest": 2, "kinetic_energy_and_motion": "O 85%"}, {"frequency_cm-1": 274, "symmetry": "B1", "area_percent_of_strongest": "<1", "kinetic_energy_and_motion": "O 77%"}, {"frequency_cm-1": 275, "symmetry": "A", "area_percent_of_strongest": 5, "kinetic_energy_and_motion": "O 89%"}, {"frequency_cm-1": 279, "symmetry": "B3", "area_percent_of_strongest": "<1", "kinetic_energy_and_motion": "O 75%"}, {"frequency_cm-1": 283, "symmetry": "B2", "area_percent_of_strongest": "<1", "kinetic_energy_and_motion": "O 77%"}, {"frequency_cm-1": 307, "symmetry": "A", "area_percent_of_strongest": 6, "kinetic_energy_and_motion": "O 67%, V 24%"}, {"frequency_cm-1": 310, "symmetry": "B1", "area_percent_of_strongest": "<1", "kinetic_energy_and_motion": "O 84%"}, {"frequency_cm-1": 311, "symmetry": "B3", "area_percent_of_strongest": 1, "kinetic_energy_and_motion": "O 84%"}, {"frequency_cm-1": 354, "symmetry": "B2", "area_percent_of_strongest": 1, "kinetic_energy_and_motion": "O 76%, V 23%"}, {"frequency_cm-1": 368, "symmetry": "B1", "area_percent_of_strongest": "<1", "kinetic_energy_and_motion": "O 73%, V 25%"}, {"frequency_cm-1": 373, "symmetry": "A", "area_percent_of_strongest": 14, "kinetic_energy_and_motion": "O 84%, V 16%"}, {"frequency_cm-1": 380, "symmetry": "B3", "area_percent_of_strongest": "<1", "kinetic_energy_and_motion": "O 87%"}, {"frequency_cm-1": 395, "symmetry": "B1", "area_percent_of_strongest": "<1", "kinetic_energy_and_motion": "O 60%, V 39%"}, {"frequency_cm-1": 405, "symmetry": "B1", "area_percent_of_strongest": "<1", "kinetic_energy_and_motion": "O 100%"}, {"frequency_cm-1": 407, "symmetry": "B3", "area_percent_of_strongest": "<1", "kinetic_energy_and_motion": "O 98%"}, {"frequency_cm-1": 415, "symmetry": "B2", "area_percent_of_strongest": "<1", "kinetic_energy_and_motion": "O 83%, V 16%"}, {"frequency_cm-1": 425, "symmetry": "A", "area_percent_of_strongest": "<1", "kinetic_energy_and_motion": "O 98%"}, {"frequency_cm-1": 429, "symmetry": "B2", "area_percent_of_strongest": 1, "kinetic_energy_and_motion": "O 85%"}, {"frequency_cm-1": 443, "symmetry": "A", "area_percent_of_strongest": 6, "kinetic_energy_and_motion": "O 50%, V 50%"}, {"frequency_cm-1": 465, "symmetry": "B3", "area_percent_of_strongest": "<1", "kinetic_energy_and_motion": "O 50%, V 49%"}, {"frequency_cm-1": 513, "symmetry": "B1", "area_percent_of_strongest": "<1", "kinetic_energy_and_motion": "O 91%"}, {"frequency_cm-1": 516, "symmetry": "B2", "area_percent_of_strongest": "<1", "kinetic_energy_and_motion": "V 50%, O 47%"}, {"frequency_cm-1": 517, "symmetry": "B1", "area_percent_of_strongest": "<1", "kinetic_energy_and_motion": "V 61%, O 36%"}, {"frequency_cm-1": 522, "symmetry": "B3", "area_percent_of_strongest": "<1", "kinetic_energy_and_motion": "O 81%"}, {"frequency_cm-1": 535, "symmetry": "A", "area_percent_of_strongest": 22, "kinetic_energy_and_motion": "O 84%"}, {"frequency_cm-1": 536, "symmetry": "B2", "area_percent_of_strongest": 1, "kinetic_energy_and_motion": "O 71%, V 27%"}, {"frequency_cm-1": 573, "symmetry": "A", "area_percent_of_strongest": 82, "kinetic_energy_and_motion": "O 80%, V 19%"}, {"frequency_cm-1": 578, "symmetry": "B3", "area_percent_of_strongest": "<1", "kinetic_energy_and_motion": "O 76%, V 23%"}, {"frequency_cm-1": 581, "symmetry": "B2", "area_percent_of_strongest": "<1", "kinetic_energy_and_motion": "O 77%, S 22%"}, {"frequency_cm-1": 582, "symmetry": "A", "area_percent_of_strongest": "<1", "kinetic_energy_and_motion": "O 77%, S 22%"}, {"frequency_cm-1": 591, "symmetry": "B1", "area_percent_of_strongest": "<1", "kinetic_energy_and_motion": "O 82%, S 18%"}, {"frequency_cm-1": 591, "symmetry": "B3", "area_percent_of_strongest": "<1", "kinetic_energy_and_motion": "O 82%, S 18%"}, {"frequency_cm-1": 612, "symmetry": "B3", "area_percent_of_strongest": "<1", "kinetic_energy_and_motion": "O 82%, S 17%"}, {"frequency_cm-1": 613, "symmetry": "B2", "area_percent_of_strongest": "<1", "kinetic_energy_and_motion": "O 82%, S 17%"}, {"frequency_cm-1": 614, "symmetry": "A", "area_percent_of_strongest": "<1", "kinetic_energy_and_motion": "O 81%, S 17%"}, {"frequency_cm-1": 615, "symmetry": "B1", "area_percent_of_strongest": "<1", "kinetic_energy_and_motion": "O 81%"}, {"frequency_cm-1": 638, "symmetry": "B2", "area_percent_of_strongest": "<1", "kinetic_energy_and_motion": "O 77%, S 23%"}, {"frequency_cm-1": 640, "symmetry": "B1", "area_percent_of_strongest": "<1", "kinetic_energy_and_motion": "O 77%, S 23%"}, {"frequency_cm-1": 651, "symmetry": "A", "area_percent_of_strongest": 8, "kinetic_energy_and_motion": "O 79%, S 20%"}, {"frequency_cm-1": 677, "symmetry": "B3", "area_percent_of_strongest": "<1", "kinetic_energy_and_motion": "O 87%"}, {"frequency_cm-1": 888, "symmetry": "B2", "area_percent_of_strongest": 1, "kinetic_energy_and_motion": "O 87%"}, {"frequency_cm-1": 895, "symmetry": "B1", "area_percent_of_strongest": 1, "kinetic_energy_and_motion": "O 88%"}, {"frequency_cm-1": 935, "symmetry": "A", "area_percent_of_strongest": 4, "kinetic_energy_and_motion": "O 77%, S 22%; stretches S–O"}, {"frequency_cm-1": 940, "symmetry": "B1", "area_percent_of_strongest": "<1", "kinetic_energy_and_motion": "O 79%, S 19%; stretches S–O"}, {"frequency_cm-1": 940, "symmetry": "B2", "area_percent_of_strongest": "<1", "kinetic_energy_and_motion": "O 70%, S 29%; stretches S–O"}, {"frequency_cm-1": 947, "symmetry": "B3", "area_percent_of_strongest": "<1", "kinetic_energy_and_motion": "O 76%, S 23%; stretches S–O"}, {"frequency_cm-1": 957, "symmetry": "A", "area_percent_of_strongest": 2, "kinetic_energy_and_motion": "O 72%, S 27%; stretches S–O"}, {"frequency_cm-1": 962, "symmetry": "B3", "area_percent_of_strongest": "<1", "kinetic_energy_and_motion": "O 76%, S 24%; stretches S–O"}, {"frequency_cm-1": 964, "symmetry": "B2", "area_percent_of_strongest": "<1", "kinetic_energy_and_motion": "O 80%, S 18%; stretches S–O"}, {"frequency_cm-1": 964, "symmetry": "B1", "area_percent_of_strongest": "<1", "kinetic_energy_and_motion": "O 70%, S 28%; stretches S–O"}, {"frequency_cm-1": 1025, "symmetry": "B1", "area_percent_of_strongest": "<1", "kinetic_energy_and_motion": "O 78%, V 22%"}, {"frequency_cm-1": 1028, "symmetry": "B3", "area_percent_of_strongest": "<1", "kinetic_energy_and_motion": "O 76%, V 23%"}, {"frequency_cm-1": 1030, "symmetry": "A", "area_percent_of_strongest": 24, "kinetic_energy_and_motion": "O 76%, V 24%"}, {"frequency_cm-1": 1038, "symmetry": "B2", "area_percent_of_strongest": "<1", "kinetic_energy_and_motion": "O 79%, V 21%"}, {"frequency_cm-1": 1152, "symmetry": "A", "area_percent_of_strongest": 6, "kinetic_energy_and_motion": "O 64%, S 35%; stretches S–O"}, {"frequency_cm-1": 1158, "symmetry": "B2", "area_percent_of_strongest": "<1", "kinetic_energy_and_motion": "O 63%, S 36%; stretches S–O"}, {"frequency_cm-1": 1182, "symmetry": "B1", "area_percent_of_strongest": "<1", "kinetic_energy_and_motion": "O 63%, S 36%; stretches S–O"}, {"frequency_cm-1": 1222, "symmetry": "B3", "area_percent_of_strongest": 1, "kinetic_energy_and_motion": "O 59%, S 40%; stretches S–O"}, {"frequency_cm-1": 1259, "symmetry": "B2", "area_percent_of_strongest": "<1", "kinetic_energy_and_motion": "O 56%, S 43%; stretches S–O"}, {"frequency_cm-1": 1265, "symmetry": "A", "area_percent_of_strongest": "<1", "kinetic_energy_and_motion": "O 56%, S 43%; stretches S–O"}, {"frequency_cm-1": 1273, "symmetry": "B1", "area_percent_of_strongest": "<1", "kinetic_energy_and_motion": "O 55%, S 45%; stretches S–O"}, {"frequency_cm-1": 1295, "symmetry": "B3", "area_percent_of_strongest": 1, "kinetic_energy_and_motion": "O 55%, S 45%; stretches S–O"}], "optical_modes_by_where_symmetry_allows_them": {"Raman": "27A", "Raman and infrared": "26B1 + 26B2 + 26B3"}, "mean_electronic_permittivity": 3.16}, "structure": {"cell": {"a": 5.437, "b": 8.322, "c": 11.09}, "sites": [["K", "4a", 0.0286, 0.1911, 0.1388], ["V", "4a", 0.034, 0.6545, 0.9382], ["S", "4a", 0.0343, 0.0509, 0.7892], ["O", "4a", 0.0103, 0.9897, 0.4935], ["O", "4a", 0.0124, 0.1484, 0.8964], ["O", "4a", 0.1138, 0.8869, 0.8105], ["O", "4a", 0.1639, 0.2895, 0.49], ["O", "4a", 0.2, 0.5576, 0.7852], ["O", "4a", 0.2111, 0.1268, 0.6984]], "relaxed_in": "r²SCAN", "starting_structure": "a calculated one from the Materials Project"}, "ground_state": {"method": "r²SCAN", "program": "dft", "energy_above_hull_meV_per_atom": 0, "magnetic_order": "none"}, "notes_on_the_results": {"notes": ["Its lines under 50 cm⁻¹ aren't counted among the strongest, in the shares or in the efficiencies. They lie close to the laser's own line, and their areas go nearly as the inverse square of an unsure frequency. As calculated, and in percent of the strongest line above 50 cm⁻¹, the area is 3 at 38 cm⁻¹.", "The line at 573 cm⁻¹ is 82% as strong as the strongest, so a small error could make them change places.", "In the vibration at 158 cm⁻¹, with the largest move of an atom taken as 0.1 Å, the first-order changes of length include −0.02 to +0.03 Å for V–O (1.59 to 1.80 Å long, and changing most at 1.80) and −0.04 to +0.05 Å for K–O (2.71 to 3.13 Å long, and changing most at 2.89).", "For the three strongest lines above 50 cm⁻¹, the sites with at least 15% of the kinetic energy are: O4 (30%), V (28%) and O1 (18%) in the A line at 158 cm⁻¹; O4 (71%) and V (19%) in the A line at 573 cm⁻¹; V (31%) and O4 (25%) in the A line at 211 cm⁻¹. An element's sites are numbered in the structure's order.", "With a least direct gap of only 2.04 eV in r²SCAN, the Raman strengths are rough, and in our test a gap of 1.2 eV gave ZnO the wrong strongest line. They grow fast as a gap narrows, so any error in the gap shows in them, and a laser of 2.33 eV that is near the real gap, or above it, gives other strengths, by resonance."]}, "run_times": {"this_property": ["r²SCAN DFPT Γ-point phonons, permittivity and Born charges with their ground state (36 atoms, 36 k-points, further k-points of its own for the field's response): 10 min on 16 vCPUs (Intel Xeon).", "r²SCAN DFPT Raman tensors and χ⁽²⁾ with their ground state (36 atoms, 30 k-points, 72-point k-mesh for the density and further k-points of its own for the field's response): 16 min on 16 vCPUs (Intel Xeon).", "Together these used 7.1 vCPU-hours."]}}